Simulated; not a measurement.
{"formula": "Y2Ni3CuGe4", "space_group": "P-4m2", "property": "orbital make-up of the electronic states", "method": {"name": "r²SCAN, with Löwdin's projections of the states", "program": "our DFT code", "known_error": "In our tests on 61 crystals, our DFT code and VASP agreed within 0.05 eV on a centre and 1 point on a share nine times in ten, but another choice of orbitals often changes a share by 10 to 60% of itself, and typically moves a centre by 0.1 eV, or by 0.3 for an early metal's d and 0.7 for a metal's p."}, "notes": ["Our DFT code projects the states on free atoms' orbitals, made orthogonal by Löwdin's method, and our own script averages over energy, so counts and shares are approximate.", "A shell's centre is the mean energy of the middle 80% of its filled states, over all its element's atoms, and its marks are the means around their 10% and 90% points. Its count includes its share of the bonds, so a formally empty shell has one too.", "Energies are from the Fermi level, and states are counted down to −12 eV, or −17 for Y 4d, Ge 4s and Ge 4p. A shell may have gaps between its marks, so its centre is a mean and needn't be a level. Weight in a distant band can pull a mark far out, and the centre too.", "Densities of states are of both spins, and are converged to about 5%, except beside narrow peaks and in dips. Those at the Fermi level are averaged over about 0.1 eV, so beside a steep edge they take in its tail.", "The rest of the states lies in shells that aren't named, such as most elements' outer s, or in no orbital, as between the atoms. Most metals' empty p shells aren't projected on, so their neighbours' counts and shares take in part of that weight.", "The d shell of Y is wide enough to take in part of the neighbours' states, so its weight in the filled states and at the Fermi level can be too high."], "structure": {"cell": {"a": 4.062, "c": 9.661}, "sites": [["Y", "2g", 0, 0.5, 0.2496], ["Ni", "1a", 0, 0, 0], ["Ni", "2g", 0, 0.5, 0.6231], ["Cu", "1b", 0.5, 0.5, 0], ["Ge", "1c", 0.5, 0.5, 0.5], ["Ge", "1d", 0, 0, 0.5], ["Ge", "2g", 0, 0.5, 0.8649]], "relaxed_in": "r²SCAN", "starting_structure": "a calculated one from the Alexandria database"}, "values": {"filled_shells": {"Y 4d": {"electrons_per_atom": 2.2, "centre_eV": -2.8, "lower_mark_eV": -8.3, "upper_mark_eV": -0.4}, "Ni 3d": {"electrons_per_atom": 8.9, "centre_eV": -2.21, "lower_mark_eV": -3.8, "upper_mark_eV": -1.0}, "Cu 3d": {"electrons_per_atom": 9.7, "centre_eV": -3.54, "lower_mark_eV": -4.4, "upper_mark_eV": -2.3}, "Ge 4s": {"electrons_per_atom": 1.4, "centre_eV": -9.24, "lower_mark_eV": -11.3, "upper_mark_eV": -4.5}, "Ge 4p": {"electrons_per_atom": 3.1, "centre_eV": -3.56, "lower_mark_eV": -6.6, "upper_mark_eV": -0.8}}, "states_at_the_fermi_level_per_eV_per_atom": 0.38, "mean_states_per_eV_per_atom_in_ranges_from_the_fermi_level": {"−1.5 to 0 eV": 0.69, "−0.3 to 0 eV": 0.43, "0 to 0.3 eV": 0.38, "0 to 1.5 eV": 0.32}, "shares_at_the_fermi_level_percent": {"Ni 3d": 34, "Ge 4p": 28, "Y 4d": 25, "Ge 4s": 4, "Cu 3d": 3, "the rest": 7}, "states_at_the_fermi_level_per_eV_per_atom_of_its_element": {"Y 4d": 0.48, "Ni 3d": 0.43, "Cu 3d": 0.12, "Ge 4s": 0.037, "Ge 4p": 0.27}}, "ground_state": {"method": "r²SCAN", "program": "our DFT code", "energy_above_hull_meV_per_atom": 0, "magnetic_order": "none"}, "notes_on_the_results": {"notes": ["Within 1.5 eV of the Fermi level the density of states, per eV and atom and averaged over about 0.1 eV, is highest (1.04) at the lower end of that range. Within 1.5 eV of the Fermi level it is lowest (0.20) at +1.30 eV."]}, "run_times": {"this_property": ["Our DFT code, r²SCAN single point with density of states (10 atoms, 324 k-points, 1,792-point k-mesh for the density of states): 30 s on 16 vCPUs (AMD EPYC)."]}}